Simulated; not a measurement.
{"fragment": "CCHCHCCHC", "formula": "C6H3", "face": "tetragonal MoSi₂(110)", "about": "Part of a network of reactions for the thermal atomic layer deposition of MoSi2 on itself. The slab was cut from the crystal at rev-vdW-DF2's lattice (a = 3.215, c = 7.867 Å), and is 6.8 Å thick, with its lowest 50% of atoms held and Mo and Si outermost. In rev-vdW-DF2 its surface energy is 8% above that of the lowest face that was tried, (112), at chemical potentials midway between those of the film's equilibria with its two neighbouring solids. In rev-vdW-DF2's tests of this slab with Cl, CO and an adatom, a finer k-mesh than the energies' moved an energy of adsorption by up to 0.005 eV (0.2%), a wider cell (where the site was the same) by 0.007 eV (0.3%), and more held layers by 0.04 eV (2.1%), where the percentages are of those energies' mean size. The film is taken to be this form of the crystal, though it may grow in another, or be amorphous.", "method": "Plane-wave PAW DFT. rev-vdW-DF2 made the structures and vibrations, from starts that learned potentials proposed, and r²SCAN+rVV10, optB88-vdW and RPBE are single points on those structures. optB88-vdW is close kin to rev-vdW-DF2, so their agreement shows little, and RPBE has no dispersion, so it binds large fragments too weakly. A star marks what is adsorbed. Each fragment is alone in its cell on a clean face, where a film that grows is crowded and rough. Energies are electronic, with no zero-point energy unless they say so. The slab is Mo28Si56, with its lowest 42 atoms held, in a cell of 1.25 nm² by 25 Å, with a dipole correction. Its k-mesh is 2×2 shifted for structures and 3×3 for energies, which are extrapolated from a Gaussian smearing of 0.2 eV. Each energy had a search for lower electronic states. rev-vdW-DF2's also tested for a magnet, and the other methods have spin only where it found one. Free molecules and solids were relaxed in rev-vdW-DF2 too, in cells and meshes of their own, and each method has one cutoff for them and the slab. Atoms count as bonded within 1.22 times the sum of their covalent radii plus 0.1 Å, and hollows of different stacking aren't told apart. Wavenumbers are with the slab held still, so by the reduced mass the stretch of a bond to one of its atoms is too low, by up to about half where that atom is much the lighter.", "search": "The learned potential PET-MAD relaxed 112 starts, which were made by docking it at random sites. It then tried 96 changes to the lowest. Another learned potential relaxed 144 more starts. DFT relaxed 5 of the proposed structures.", "known_errors": ["Against 9 binding energies of H, O and small molecules on Ru, Rh and Ir, derived from measurements, the mean absolute error was 0.33 eV (29% of the mean size) in rev-vdW-DF2, 0.49 (43%) in r²SCAN+rVV10, 0.33 (29%) in optB88-vdW and 0.29 (25%) in RPBE. In rev-vdW-DF2, all of them were too strong. RPBE's error is mostly that of NH₃ and two alkanes, which it binds too weakly or not at all. In rev-vdW-DF2, 7 differences between them of over 0.2 eV (0.61 on average) were 25% off, and 100% had the right sign. So rev-vdW-DF2 missed our pass mark (0.2 eV and 25%, with differences under 50% off and 85% right in sign). Trends between faces are barely tested. No measured case had a halogen, a precursor or a large ligand, or was on Mo or a compound.", "A random 75 early fragments were searched again, about three times as hard and from another seed. In rev-vdW-DF2 that found a state over 0.1 eV lower (3% of a mean formation energy) in 6 of them, by at most 0.8 eV. The larger ones among them had had about 50 to 65 starts on PET-MAD, where later ones have 112."], "first_starts_that_became_something_else_on_PET-MAD": {"cyclo[CCCHCCHCH]*": 8, "cyclo[C(CHCHC)CCH]*": 2, "cyclo[CCH(CCHC)CH]*": 2, "CHCCCHCHC*": 1, "others": 1}, "formation_energy_eV": {"reaction": "6 CH4(g) → CCHCHCCHC* + 10.5 H2(g)", "rev-vdW-DF2": 6.27, "r²SCAN+rVV10": 7.13, "optB88-vdW": 6.27, "RPBE": 8.25, "range": "1.98 eV, 28% of their mean size (0.86 eV without RPBE)", "signs": "agree"}, "in_rev-vdW-DF2": {"bonded": "C to 1 Mo and 2 Si (×2); C to 1 Mo; C to 1 Mo and 1 Si", "bonds_to_the_slab_Å": {"C1–Si(s)": [1.85, 1.89], "C1–Mo(s)": [2.27], "C2–Mo(s)": [2.28], "C4–Si(s)": [1.99], "C4–Mo(s)": [2.31], "C9–Si(s)": [1.85, 1.89], "C9–Mo(s)": [2.43]}, "own_bonds_Å": {"C1–C2": 1.46, "C2–H3": 1.1, "C2–C4": 1.44, "C4–C5": 1.46, "C5–H6": 1.1, "C5–C7": 1.39, "C7–H8": 1.1, "C7–C9": 1.44}, "bader_charge_e": -3.94, "bader_charges_e": {"C1": -1.61, "C2": -0.1, "H3": 0.05, "C4": -0.71, "C5": -0.03, "H6": 0.03, "C7": -0.01, "H8": 0.03, "C9": -1.59}, "work_function_eV": {"clean": 4.45, "with_it": 4.26}, "d_band_centre_of_the_bonded_atoms_when_clean_eV": -0.11, "largest_move_of_a_slab_atom_Å": 0.3, "wavenumbers_cm-1": "114 235 275 295 358 397 459 484 503 539 581 690 723 781 825 905 988 1101 1137 1176 1205 1302 1372 1420 3017 3020 3038", "poses_and_their_eV_above_it_on_the_structures_mesh": [["C to 1 Mo and 2 Si (×2); C to 1 Mo; C to 1 Mo and 1 Si", 0.0], ["C to 2 Mo and 2 Si (×2); C to 1 Mo; C to 1 Mo and 1 Si", 0.15], ["C to 1 Mo and 2 Si; C to 1 Mo; C to 1 Mo and 1 Si; C to 2 Mo and 2 Si", 0.17], ["C to 2 Mo and 2 Si (×2); C to 1 Mo", 0.4], ["C to 2 Mo and 2 Si (×2); C to 1 Mo (×2)", 0.42]], "structure_Å": "C1 0.00 0.00 0.97; C2 -0.95 0.54 1.95; H3 -0.60 1.17 2.78; C4 -2.36 0.39 1.72; C5 -3.36 0.84 2.69; H6 -3.11 0.61 3.73; C7 -4.60 1.43 2.47; H8 -5.23 1.59 3.36; C9 -5.09 1.86 1.18; Si(s) -0.58 -1.39 -0.10; Si(s) 1.34 1.01 0.10; Mo(s) -1.39 1.46 -0.09; Si(s) -3.08 -0.69 0.21; Si(s) -3.86 1.89 -0.21; Si(s) -6.57 2.35 0.12; Mo(s) -5.65 -0.13 -0.10"}, "run_times": ["a search for a fragment's poses with the learned potential PET-MAD (93 atoms): 790 s on 16 vCPUs (AMD EPYC).", "relaxations with a learned potential, and not DFT (93 atoms): 29 s on one shared H100.", "rev-vdW-DF2 relaxation of a slab, 6 runs (84 to 93 atoms): 23 to 370 s each on 16 vCPUs (AMD EPYC, Intel Xeon).", "rev-vdW-DF2 single point on a slab, with a search for lower electronic states, 3 runs (84 to 93 atoms): 23 to 313 s each on 16 vCPUs (AMD EPYC, Intel Xeon).", "r²SCAN+rVV10 single point on a slab, with a search for lower electronic states, 2 runs (84 to 93 atoms): 89 to 261 s each on 16 vCPUs (AMD EPYC, Intel Xeon).", "optB88-vdW single point on a slab, with a search for lower electronic states, 2 runs (84 to 93 atoms): 34 to 124 s each on 16 vCPUs (AMD EPYC, Intel Xeon).", "RPBE single point on a slab, with a search for lower electronic states, 2 runs (84 to 93 atoms): 37 to 41 s each on 16 vCPUs (AMD EPYC).", "rev-vdW-DF2 force constants of an adsorbate by finite differences in the DFT code, 2 runs (93 atoms): 359 to 425 s each on 16 vCPUs (AMD EPYC)."]}